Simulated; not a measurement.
{"formula": "SrPd3O4", "space_group": "Pm-3n", "property": "surface energy and work function", "of": {"face": "(1 0 0)", "termination": "half a plane of SrPd2, with PdO4 at 1.46 Å beneath it as cut"}, "method": {"name": "r²SCAN on a slab", "program": "dft", "known_error": "In our r²SCAN tests, work functions were 0.2 eV too low on average and up to 0.7 (37 faces of 16 crystals), and five elements' mean surface energies within 21% of measurement; compounds' are untested."}, "notes": ["The surface stress is rough: in our test on one face of a metal, it went from 0.8 to 1.9 N/m with the mesh and the thickness.", "The cut leaves half of one plane on each side, and a face that ends in a whole plane can have very different values.", "The cut breaks 11.7 Pd–O (2.07 Å), 11.7 Sr–O (2.53 Å) and 8.8 Pd–Pd (2.92 Å) bonds per nm², for the two new faces together.", "The slab is bare and stoichiometric. A learned potential (PET-OMat) chose its cut and starting positions, from which r²SCAN relaxed it. A reconstruction may have been missed, and no other thickness was tried."], "caution": "Some of these results are doubtful; see the notes after them.", "values": {"surface_energy_J_per_m2": 1.62, "work_function_eV": 3.35, "tensile_surface_stress_averaged_over_directions_N_per_m": 1.4, "outer_atoms_move_out_from_slab_middle_A": {"Sr": 0.01, "Pd": -0.83}}, "structure": {"cell": {"a": 5.844}, "sites": [["Sr", "2a", 0, 0, 0], ["Pd", "6c", 0.25, 0, 0.5], ["O", "8e", 0.25, 0.25, 0.25]], "relaxed_in": "r²SCAN", "starting_structure": "a measured one from the Crystallography Open Database", "slab": {"atoms": 64, "thickness_A": 11.7, "surface_cell": {"a": 8.27, "b": 8.27, "gamma": 90.0}}}, "ground_state": {"method": "r²SCAN", "program": "dft", "energy_above_hull_meV_per_atom": 0, "magnetic_order": "none"}, "notes_on_the_results": {"notes": ["Relaxing forms new Pd–O bonds of 2.07 Å in place of severed ones.", "It moves Pd atoms by up to 1.7 Å, so the values are of a face that has rearranged, and may no longer end as it was cut.", "The remaining notes are on the crystal's structure and ground state.", "The ground state's bands, in r²SCAN, touch or overlap only slightly, and that functional can close a real gap."]}, "run_times": {"this_property": ["The learned potential PET-OMat, first guess at the structure, which DFT may not use (16 atoms): 8 s on 4 vCPUs (AMD EPYC).", "The learned potential PET-OMat, screening and relaxations of candidate slabs, 4 runs (at most 112 atoms): from 30 s (1 face) to 3.9 min (7 faces) on 16 vCPUs, summing to 6.9 min.", "r²SCAN relaxation in a fixed cell, 4 runs (cell with vacuum): from 42 s (48 atoms, 35 k-points, 4 steps) to 66 s (64 atoms, 25 k-points, 5 steps) on 16 vCPUs (AMD EPYC), summing to 3.7 min.", "r²SCAN single point, 6 runs: from 28 s (32 atoms, 588 k-points) to 77 s (64 atoms, 49 k-points, cell with vacuum) on 16 vCPUs (AMD EPYC), summing to 5.4 min.", "r²SCAN single point (16 atoms, 980 k-points): 98 s on 4 vCPUs (AMD EPYC).", "Together these used 4.4 vCPU-hours.", "These runs were for 4 cuts of its faces together."]}}